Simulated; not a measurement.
{"property": "migration barrier of a dopant or an impurity", "host": "MgO", "host_structure": "rock-salt", "guest": "Mn", "defect": "interstitial Mn", "charge": 2, "unpaired_electrons": 5, "choice_of_charge": "A rough first look in r²SCAN tried the charges +3, +2, +1 and 0. This one was taken as the lowest of those over part of the gap. It needn't be the stable one at a given Fermi level.", "definition": "The highest point of the lowest path that was found on which the guest can travel without end in at least one direction, counted from the defect's lowest form (a form is a relaxed local minimum), at a fixed charge and spin. As for diffusion in equilibrium, the path needn't pass through that form, though a guest that starts there has to get out of it first. The guest may take a host atom's site while that atom stays beside it (within 3.3 Å for the lowest form, unless the path has a lower one, and about 4.7 Å on the way, or 0.3 Å more in the larger cell). It leaves out the energy to form the defect, and any trapping at others.", "method": "Plane-wave PAW DFT in our DFT code, on the host's r²SCAN lattice, with the supercell fixed and all atoms free. Forms were relaxed from many starts and joined by climbing-image elastic bands, in r²SCAN at 420 eV, in 128 sites with one mean-value k-point. The search then went on from its low forms and hops in 250 sites with the Γ point. In all it took 73 relaxations and 38 bands in r²SCAN. r²SCAN's barrier is from single points on the deciding structures, at 520 eV with one mean-value k-point. HSE06's adds to each of those the change from r²SCAN to HSE06 in the 128-site cell, where both relaxed the forms and the bands. HSE06 had no search of its own. The number of unpaired electrons was held, and a path on which it changes could be lower. A charged cell has a uniform background, and no correction, which would nearly cancel in a barrier. There is no zero-point, thermal, spin–orbit or added dispersion term.", "known_errors": "Against measured barriers of interstitials, r²SCAN missed 13 in covalent semiconductors, mostly silicon, by 0.11 eV on average (at worst 0.75 too low); 5 of H, Li and He in TiO₂, SnO₂ and In₂O₃ by 0.42 eV on average (at worst 1.15 too low); and 10 loosely measured ones, most in nitrides, by 0.43 eV on average (at worst 1.15 too low). HSE06 did about as well. None was of a halogen or in HfO₂, ZrO₂ or Al₂O₃, and a measured barrier can include trapping or be along a harder direction. The search can miss a lower form or path. A second one, with other random starts and twice the effort, moved 3 of 97 barriers by over 0.1 eV. VASP, on the same structures, came within 0.02 eV of 18 r²SCAN barriers of closed-shell defects in hosts with a gap, on average, and 0.11 at worst.", "migration_barrier_eV": {"r2SCAN": 0.67, "HSE06": 0.69}, "r2SCAN_barrier_is_for_travel": "in all three dimensions", "directions": {"about": "These are r²SCAN's as relaxed, and those by extent count from form A. Directions and planes are in the conventional cell, and stand for their equivalents, which together may span more dimensions than one path does. All but the lowest had a lighter search, and so are upper bounds.", "r2SCAN_barriers_by_extent_of_travel_eV": {"in all three dimensions": 0.67}}, "path": {"about": "Structures and energies here are r²SCAN's as relaxed, before the final single points, and energies count from form A. A letter stands for all of a form's copies by symmetry, and a hop may be taken either way. Up to five of the lowest forms are listed, with those on the path. Other atoms than those named may lie well off their sites.", "forms": {"A": {"r2SCAN_energy_eV": 0.0, "is": "Mn between the sites. Nearest to the guest are 4 O at 1.91 Å and 4 Mg at 2.30 Å."}, "B": {"r2SCAN_energy_eV": 0.06, "is": "Mn 0.6 Å from a site of Mg, with a displaced Mg atom 2.3 Å from it. Nearest to the guest are 3 O at 1.94 Å and 1 Mg at 2.28 Å."}}, "hops": [{"hop": 1, "between": ["A", "A"], "largest_moves": "Mn by 2.1 Å", "r2SCAN_energies_along_it_eV": [0.0, 0.15, 0.67, 0.33, 0.06, 0.0], "is_the_highest": true}], "a_sequence_of_hops_that_repeats": [1], "at_the_highest_saddle": "Nearest to the guest are 2 O at 1.83 Å and 2 Mg at 2.22 Å."}, "r2SCAN_as_relaxed_by_sites_in_the_supercell_eV": {"128": 0.75, "250": 0.67, "128, for the larger cell's form and saddle": 0.75}, "structures": {"about": "The cells are the host's r²SCAN ones. The atoms are those within 4.5 Å of the guest, in Å from it, as r²SCAN relaxed them. The saddle needn't lie beside the lowest form.", "space_group": "Fm-3m (225)", "conventional_cell_ang": [[4.204, 0.0, 0.0], [0.0, 4.204, 0.0], [0.0, 0.0, 4.204]], "supercell_ang": [[0.0, 10.511, 10.511], [10.511, 0.0, 10.511], [10.511, 10.511, 0.0]], "lowest_form": ["Mn 0.00 0.00 0.00", "O 1.10 1.10 -1.11", "O 1.10 -1.11 1.10", "O -1.11 1.10 1.10", "O -1.11 -1.10 -1.10", "Mg 1.33 1.33 1.33", "Mg 1.33 -1.33 -1.33", "Mg -1.33 1.33 -1.33", "Mg -1.33 -1.33 1.33", "Mg 3.20 1.06 -1.07", "Mg 3.20 -1.07 1.07", "Mg 1.06 3.21 -1.07", "O 3.21 1.06 1.06", "Mg 1.06 -1.07 3.21", "O 3.21 -1.07 -1.07", "Mg 1.06 1.06 -3.21", "Mg -1.07 3.21 1.06", "O 1.06 3.21 1.06", "Mg 1.06 -3.21 1.07", "Mg -1.07 1.06 3.21", "O 1.06 1.06 3.21", "O -1.07 3.21 -1.07", "Mg -1.07 -1.07 -3.21", "O 1.06 -1.07 -3.21", "Mg -1.07 -3.21 -1.07", "O -1.07 -1.07 3.21", "O 1.06 -3.21 -1.07", "Mg -3.21 1.06 1.07", "O -1.07 1.06 -3.21", "O -1.07 -3.21 1.06", "Mg -3.21 -1.07 -1.07", "O -3.21 1.06 -1.07", "O -3.21 -1.07 1.06"], "highest_saddle": ["Mn 0.00 0.00 0.00", "O 0.00 1.29 -1.29", "O 0.00 -1.29 1.29", "Mg 0.00 -1.57 -1.57", "Mg 0.00 1.57 1.57", "O 1.90 -1.04 -1.04", "O -1.90 -1.04 -1.04", "O 1.90 1.05 1.05", "O -1.90 1.05 1.05", "Mg 2.12 1.14 -1.14", "Mg -2.12 1.14 -1.14", "Mg 2.12 -1.14 1.14", "Mg -2.12 -1.14 1.14", "Mg 0.00 1.10 -3.27", "Mg 0.00 -3.27 1.10", "Mg 0.00 3.27 -1.10", "Mg 0.00 -1.10 3.27", "O 0.00 -3.34 -1.07", "O 0.00 -1.07 -3.34", "O 0.00 3.34 1.07", "O 0.00 1.07 3.34", "O -2.10 1.06 -3.19", "O 2.10 1.06 -3.19", "O 2.10 -3.19 1.06", "O -2.10 -3.19 1.06", "O -2.10 3.19 -1.06", "O 2.10 3.19 -1.06", "O 2.10 -1.06 3.19", "O -2.10 -1.06 3.19", "Mg 2.12 -3.24 -1.04", "Mg -2.12 -3.24 -1.04", "Mg -2.12 -1.04 -3.24", "Mg 2.12 -1.04 -3.24", "Mg 2.12 3.24 1.04", "Mg -2.12 3.24 1.04", "Mg 2.12 1.04 3.24", "Mg -2.12 1.04 3.24", "O 4.15 1.04 -1.04", "O 4.15 -1.04 1.04", "O -4.15 1.04 -1.04", "O -4.15 -1.04 1.04", "Mg 4.20 -1.05 -1.05", "Mg -4.20 -1.05 -1.05", "Mg 4.20 1.05 1.05", "Mg -4.20 1.05 1.05"]}, "warnings_in_any_run_including_those_set_aside": {"cutoff_below_recommended": "The cutoff of 420 eV is below the recommended 500 eV.", "changed_spin": "The magnetic moment of an atom or the cell changed by 0.2 Bohr magnetons between two SCF runs.", "changed_orbitals": "An atom's p, d or f electrons moved to other orbitals or atoms between two SCF runs.", "neb_end_point": "The last end point is at least 0.054 eV higher than another geometry on the same side of the energy maximum, so the barrier from this end point is underestimated."}, "run_times": ["a first look at one charge, with several r²SCAN relaxations side by side, in our DFT code (129 atoms): 750 s on 16 vCPUs (AMD EPYC).", "a stretch of the search, which is many r²SCAN relaxations and elastic bands, in our DFT code, 3 runs (129 to 251 atoms): 991 to 6,440 s each on 16 vCPUs (AMD EPYC).", "r²SCAN single point, in our DFT code, 2 runs (129 atoms): 34 to 57 s each on 16 vCPUs (AMD EPYC).", "r²SCAN single point, at the higher cutoff and on the finer mesh, in our DFT code, 3 runs (251 atoms): 117 to 124 s each on 16 vCPUs (AMD EPYC).", "relaxations in r²SCAN and then in HSE06, in our DFT code, 2 runs (129 atoms): 243 to 302 s each on 16 vCPUs (AMD EPYC).", "elastic bands in r²SCAN and then in HSE06, with their ends' relaxations, in our DFT code (129 atoms): 1,087 s on 16 vCPUs (AMD EPYC).", "HSE06 single point, in our DFT code (129 atoms): 191 s on 16 vCPUs (AMD EPYC)."]}